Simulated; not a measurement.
{"formula": "BaAg2SnS4", "space_group": "I222", "property": "vacancy", "of": {"defect": "S vacancy", "charge": 0}, "method": {"name": "r²SCAN supercell, relaxed in a fixed cell", "program": "dft", "known_error": "In 25 pure metals the vacancy's energy was 0.3 eV from the measured one on average and up to 1.1 eV off, and five vacancies other than O's in compounds with a gap were 0.2 to 1.1 eV too low; no alloy or metallic compound was checked, and of magnetic compounds only two oxides, whose O vacancies were 0.3 and 0.9 eV too high."}, "notes": ["It is in a supercell of 64 atoms that repeats every 12.9 Å.", "In the compound the chemical potential of S is at most its element's, and wherever it is lower, the vacancy costs less by as much.", "Only the neutral defect was calculated, though in a crystal with a gap a charged one may cost less.", "The values leave out spin–orbit coupling.", "The remaining notes are on the crystal's structure and ground state.", "r²SCAN puts Cu's and Ag's filled d levels too high, so such a compound's gap is typically 0.6 to 1.1 eV too narrow, and can close."], "structure": {"cell": {"a": 6.862, "b": 7.232, "c": 8.188}, "sites": [["Ag", "4i", 0, 0, 0.3134], ["Ba", "2b", 0.5, 0, 0], ["Sn", "2d", 0, 0.5, 0], ["S", "8k", 0.2031, 0.3088, 0.1701]], "relaxed_in": "r²SCAN", "starting_structure": "a measured one from the Crystallography Open Database"}, "values": {"formation_energy_with_its_atom_put_in_its_element_eV": 1.67, "the_same_with_no_atom_moved_eV": 2.6, "element_as": "orthorhombic S₈ (space group Fddd)", "change_of_net_moment_muB": 0.0}, "ground_state": {"method": "r²SCAN", "program": "dft", "energy_above_hull_meV_per_atom": 0, "magnetic_order": "none"}, "notes_on_the_results": {"notes": ["Relaxing moves the nearest atoms: 1 Sn by 0.50 Å inwards; 2 Ag by between 0.35 Å inwards and 0.11 Å outwards. The only distance that shortens by 0.4 Å or more, to under 3.6 Å, is Ag–Sn, from 3.76 to 2.93 Å.", "The crystal's gap in r²SCAN is 0.82 eV, and the vacancy leaves no level deep in it, and no free electrons or holes. Its filled levels lie in the valence band or near it, so any electrons that it frees lie that low, which doesn't rule out a deep donor.", "A learned potential (PET-OMat) gave DFT its first guess, and found no other low minimum by pushing the atoms around this vacancy. From the undistorted crystal, DFT reached the same energy."]}, "run_times": {"this_property": ["The learned potential PET-OMat, relaxations of a supercell with a vacancy (63 atoms, 1 defect position): 26 s on 16 vCPUs (Intel Xeon).", "r²SCAN relaxation in a fixed cell, 3 runs (2×2×2 k-mesh): from 42 s (63 atoms, 6 steps) to 3.1 min (63 atoms, 8 steps) on 16 vCPUs, summing to 5.7 min.", "r²SCAN single point, 6 runs (63 atoms): from 23 s (2×2×2 k-mesh) to 1.9 min (2×2×2 k-mesh, spin-polarised) on 16 vCPUs, summing to 7.3 min.", "Together these used 3.6 vCPU-hours.", "Its runs, timed or not, include those on the perfect crystal, but not any shared ones behind its element's energy."]}}